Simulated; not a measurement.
{"material": "P6₃/mmc Ti₂AlN(0001) on P4₂/mnm TaO₂(100)", "family": "joints between two conductors", "design": {"substrate": "TaO2", "film": "Ti2AlN", "fit": 1}, "method": "One abrupt interface between two stoichiometric slabs in vacuum, at 0 K, with the film strained to the substrate. Indices are on the axes of each space group's standard setting. Each crystal was relaxed beforehand in r²SCAN+rVV10 in VASP. The learned potential PET-MAD ranked its faces and endings, and with D3 chose the arrangement, and but for magnetic metals and some other magnets set the film's thinning and inner displacements and each slab's far face, which DFT holds as they are. r²SCAN+rVV10 in our DFT code (PAW, 480 eV, dipole correction) relaxed up to 6 Å on each side of the interface, and the same atoms of each slab alone, for up to three pairs of endings. The values are those of the pair with the highest work of separation less the cost of its two cuts, which is the potential's less what the bare slabs gain in DFT.", "check_against_measurements": {"summary": "The works were compared with published values for 30 pairs. The 6 pairs of solid elements, whose values rest on estimated surface energies, were 0.27 J/m² off (root mean square), but the 24 of a metal on a carbide, nitride or boride, mostly measured as liquid drops and then raised by 28% (the median by which the solid metals' calculated surface energies exceed their liquids' measured surface tensions), were 1.3 J/m² too high on average, and their differences hardly beat predicting none (1.15 against 1.26 J/m²). The work functions of 41 faces, nearly all of elements, were 0.31 eV off, and 0.11 eV too low on average. Works between other compounds, and the distance, are unchecked. About a fifth of the library was added after this comparison: most of its magnets, ordered alloys and semimetals, every crystal of over 24 atoms, and those with Pr, Nd or a noble gas.", "properties": {"work of separation": {"bar": "missed, with an error in a change of 1.18 J/m², against a bar of 0.45 and 1.44 for predicting no change", "least_change_taken_as_resolved": "1.45 J/m²"}, "contact potential": {"bar": "missed, with an error in a change of 0.41 eV, against a bar of 0.30 and 0.82 for predicting no change", "least_change_taken_as_resolved": "0.45 eV"}}}, "warnings": ["Nothing tests how far the two crystals would react in time, or whether this interface could be grown. Other faces, endings or oxygen contents can give very different values."], "substrate": {"formula": "TaO2", "space_group": "P4_2/mnm", "lattice_lengths_A": [4.948, 4.948, 2.853], "face": "(100)", "cells_in_the_ending": 1, "outer_planes_before_relaxing": "O, Ta at 1.1 Å, O at 2.1 Å, O at 2.5 Å", "on_the_relaxed_bare_face": "each element's outermost atom lies at a depth of 0.0 Å for O and 1.2 Å for Ta", "bare_work_function_eV": 4.33}, "film": {"formula": "Ti2AlN", "space_group": "P6_3/mmc", "lattice_lengths_A": [2.975, 2.975, 13.605], "face": "(0001)", "cells_in_the_ending": 1, "outer_planes_before_relaxing": "Ti, N at 1.2 Å, Ti at 2.3 Å", "on_the_relaxed_bare_face": "each element's outermost atom lies at a depth of 0.0 Å for Ti, 1.2 Å for N and 4.7 Å for Al", "note": "The lattice lengths are the unstrained crystal's, and the bare levels the strained film's.", "bare_work_function_eV": 4.97}, "fit": "2 cells of Ti₂AlN(0001) on 1 of TaO₂(100), with [11-20] along [001], in 14.1 Å² and 31 atoms; the film is strained by −4.0% and −4.1% in the plane and +2.4% along its normal", "values": {"work_of_separation_J_per_m2": 4.52, "shortest_distance_across_A": 2.12, "contact_potential_eV": 0.63}, "standard_errors": {}, "definitions": {"work_of_separation_J_per_m2": "The energy to part the interface into two relaxed slabs, with the film still strained.", "shortest_distance_across_A": "The shortest distance between an atom of the substrate and one of the film.", "contact_potential_eV": "The film's work function less the substrate's, on the bare faces that join."}, "search": ["the learned potential PET-MAD, with D3's dispersion, relaxed 32 placings of 2 pairs of endings, and has a work of separation of 4.73 J/m² for this one", "TaO₂ ends, before relaxing and in one cell of its face, in O, Ta at 1.1 Å, O at 2.1 Å, O at 2.5 Å", "Ti₂AlN ends, before relaxing and in one cell of its face, in Ti, N at 1.2 Å, Ti at 2.3 Å"], "other_endings": [], "bonding": "shortest distance across 2.12 Å (Ti–O, the film's atom first); contacts within 1.17 times their covalent radii and 0.7 Å of both atoms' shortest: Ti–O 21.2 per nm² at 2.12–2.13 Å, Ti–Ta 14.2 per nm² at 2.81 Å", "structure": {"cell_A": [[2.853, 0.0, 0.0], [0.0, 4.948, 0.0], [0.0, 0.0, 38.4]], "symbols": "O Ta O O Ta O O Ta O O Ta O O Ta O Al Ti N Ti Al Ti N Ti Al Ti N Ti Al Ti N Ti", "substrate_atoms": 15, "positions_from_the_learned_potential_A": [[1.43, 0.39, 6.75], [0.0, 4.9, 7.99], [1.43, 3.62, 8.68], [2.85, 1.28, 9.34], [1.43, 2.45, 10.37], [2.85, 3.62, 11.34], [1.42, 1.1, 11.79], [0.0, 0.0, 12.83], [1.43, 3.85, 13.85], [2.85, 1.41, 14.24], [1.43, 2.46, 15.3], [2.85, 3.49, 16.33], [1.42, 1.02, 16.69], [2.85, 0.01, 17.78], [1.43, 3.6, 18.75], [0.01, 1.0, 31.65], [1.43, 0.18, 29.39], [0.01, 4.3, 28.19], [0.0, 1.01, 26.98], [1.43, 0.18, 24.74], [0.0, 1.02, 22.49], [0.0, 4.28, 21.33], [1.43, 0.19, 20.17], [1.44, 3.48, 31.65], [0.01, 2.66, 29.39], [1.43, 1.83, 28.19], [1.43, 3.48, 26.98], [0.0, 2.65, 24.74], [1.43, 3.47, 22.5], [1.43, 1.86, 21.27], [0.0, 2.67, 19.99]], "relaxed_positions_A": [[1.43, 0.39, 6.75], [0.0, 4.9, 7.99], [1.43, 3.62, 8.68], [2.85, 1.28, 9.34], [1.43, 2.45, 10.37], [2.85, 3.62, 11.34], [1.42, 1.1, 11.79], [0.0, 0.0, 12.83], [1.43, 3.88, 13.87], [2.85, 1.44, 14.23], [1.43, 2.46, 15.31], [2.85, 3.47, 16.35], [1.43, 1.01, 16.65], [2.85, 0.01, 17.79], [1.43, 3.61, 18.75], [0.01, 1.03, 31.72], [1.43, 0.21, 29.46], [0.0, 4.33, 28.25], [0.0, 1.03, 27.05], [1.43, 0.21, 24.81], [-0.0, 1.05, 22.53], [-0.0, 4.32, 21.37], [1.43, 0.22, 20.2], [1.43, 3.51, 31.72], [0.0, 2.68, 29.46], [1.43, 1.86, 28.25], [1.43, 3.51, 27.05], [-0.0, 2.68, 24.81], [1.43, 3.5, 22.55], [1.43, 1.89, 21.3], [-0.0, 2.72, 20.06]], "largest_force_eV_per_A": 0.052}, "run_times": ["structure search with the learned potential PET-MAD and D3 (31 atoms): 106 s on 16 vCPUs (AMD EPYC).", "r²SCAN+rVV10 relaxation of a slab in our DFT code, 3 runs (15 to 31 atoms): 26 to 63 s each on 16 vCPUs (AMD EPYC).", "r²SCAN+rVV10 single point of a slab in our DFT code, 3 runs (15 to 31 atoms): 17 to 49 s each on 16 vCPUs (AMD EPYC)."]}